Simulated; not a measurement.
{"formula": "AgHg2GaS4", "space_group": "I-42m", "property": "Seebeck coefficient against doping and temperature", "of": {"carriers": "holes"}, "method": {"name": "Boltzmann equation at a constant relaxation time, on r²SCAN's bands with spin–orbit coupling", "program": "The DFT code and BoltzTraP2 26.3.1", "known_error": "In our tests on 18 doped crystals with gaps under 1 eV in r²SCAN, it missed 76 measured coefficients by 24 μV/K in the median, and nine in ten by under 100."}, "notes": ["BoltzTraP2 interpolated the bands from 228 k-points that symmetry leaves distinct, and misses further points near the edges by about 1 meV.", "The undoped values hang on the gap, and the coefficient above all on the assumption that electrons and holes have the same relaxation time. At 300 K they hold only for a perfect crystal, since a real one's defects can outnumber so few carriers. At 300 K the coefficient can be tens of μV/K off, since the sums count no state over 18 kT from the Fermi level.", "Each mass is that of one parabolic band with as many holes and the same conductivity or Seebeck coefficient. Those are of the holes alone, and count the undoped crystal's own among them.", "The values without an axis are for grains of all orientations side by side.", "While one sign of carrier conducts, the coefficient depends on how the relaxation time changes with energy, and not on its length. The second set of values has scattering in proportion to the density of states, which in doped crystals missed measurements by more, nearly always falling short, and sometimes had the wrong sign.", "Doping only moves the Fermi level in the static crystal's bands, which is crude at 10²¹ per cm³. Phonon drag and polarons are left out, and whether the crystal can be so doped or so heated isn't calculated.", "The remaining notes are on the crystal's structure and ground state.", "r²SCAN puts Cu's and Ag's filled d levels too high, so such a compound's gap is typically 0.6 to 1.1 eV too narrow, and can close."], "caution": "Some of these results are doubtful; see the notes after them.", "values": {"net_doping_per_cm3": [1e+18, 1e+19, 1e+20, 1e+21], "seebeck_coefficient_microvolt_per_K": {"300 K": [590, 394, 213, 88], "600 K": [373, 510, 321, 151], "900 K": [-194, 255, 371, 190]}, "seebeck_coefficient_with_scattering_by_density_of_states_microvolt_per_K": {"300 K": [498, 302, 129, 22], "600 K": [-490, 64, 224, 83], "900 K": [-242, -342, -45, 129]}, "seebeck_coefficient_by_axis_microvolt_per_K": {"a": {"300 K": [600, 403, 218, 90], "600 K": [381, 514, 324, 154], "900 K": [-190, 265, 374, 192]}, "c": {"300 K": [574, 378, 202, 86], "600 K": [357, 501, 313, 146], "900 K": [-201, 235, 364, 184]}}, "conductivity_over_relaxation_time_1e18_per_ohm_m_s": {"300 K": [0.026, 0.26, 2.5, 19], "600 K": [0.028, 0.2, 2.0, 17], "900 K": [0.35, 0.25, 1.7, 15]}, "conductivity_over_relaxation_time_by_axis_1e18_per_ohm_m_s": {"a": {"300 K": [0.025, 0.25, 2.4, 20], "600 K": [0.028, 0.2, 2.0, 17], "900 K": [0.34, 0.26, 1.7, 16]}, "c": {"300 K": [0.029, 0.28, 2.5, 19], "600 K": [0.028, 0.2, 2.0, 16], "900 K": [0.35, 0.25, 1.6, 14]}}, "undoped_seebeck_coefficient_microvolt_per_K": {"300 K": -680, "600 K": -332, "900 K": -219}, "undoped_seebeck_coefficient_with_scattering_by_density_of_states_microvolt_per_K": {"300 K": -806, "600 K": -366, "900 K": -223}, "undoped_seebeck_coefficient_by_axis_microvolt_per_K": {"a": {"300 K": -685, "600 K": -330, "900 K": -217}, "c": {"300 K": -671, "600 K": -335, "900 K": -224}}, "undoped_conductivity_over_relaxation_time_1e18_per_ohm_m_s": {"300 K": 0.00011, "600 K": 0.045, "900 K": 0.42}, "undoped_conductivity_over_relaxation_time_by_axis_1e18_per_ohm_m_s": {"a": {"300 K": 0.0001, "600 K": 0.045, "900 K": 0.41}, "c": {"300 K": 0.00011, "600 K": 0.047, "900 K": 0.43}}, "undoped_carriers_of_each_sign_per_cm3": {"300 K": 340000000000000.0, "600 K": 1.8e+17, "900 K": 1.9e+18}, "fermi_level_below_the_valence_band_top_eV": {"300 K": [-0.11, -0.05, 0.02, 0.13], "600 K": [-0.29, -0.17, -0.05, 0.1], "900 K": [-0.43, -0.32, -0.14, 0.06]}, "conductivity_mass_in_electron_masses": {"300 K": [1.1, 1.1, 1.1, 1.5], "600 K": [1.4, 1.4, 1.4, 1.7], "900 K": [1.7, 1.7, 1.7, 1.9]}, "seebeck_mass_in_electron_masses": {"300 K": [2.1, 2.1, 2.3, 3.1], "600 K": [2.7, 2.7, 2.8, 3.1], "900 K": [2.9, 2.9, 2.9, 2.9]}, "highest_power_factor_over_relaxation_time_1e10_W_per_m_K2_s": {"300 K": 15, "600 K": 39, "900 K": 54}, "doping_at_that_power_factor_per_cm3": {"300 K": 1e+21, "600 K": 1e+21, "900 K": 1e+21}, "seebeck_coefficient_at_that_power_factor_microvolt_per_K": {"300 K": 88, "600 K": 151, "900 K": 190}, "with_a_coefficient_of_at_least_100_microvolt_per_K": {"highest_power_factor_over_relaxation_time_1e10_W_per_m_K2_s": {"300 K": 15}, "doping_at_that_power_factor_per_cm3": {"300 K": 7e+20}, "seebeck_coefficient_at_that_power_factor_microvolt_per_K": {"300 K": 102}}, "gap_of_these_bands_eV": 0.51}, "structure": {"cell": {"a": 5.841, "c": 11.124}, "sites": [["Ag", "2a", 0, 0, 0], ["Hg", "4d", 0, 0.5, 0.25], ["Ga", "2b", 0, 0, 0.5], ["S", "8i", 0.2304, 0.2304, 0.3856]], "relaxed_in": "r²SCAN", "starting_structure": "a calculated one, made by putting other elements into a structure from the Materials Project or the Crystallography Open Database and relaxing it with the learned potential PET-OMat"}, "ground_state": {"method": "r²SCAN", "program": "dft", "energy_above_hull_meV_per_atom": 18, "magnetic_order": "none"}, "notes_on_the_results": {"notes": ["The undoped crystal's own electrons and holes change the coefficient by 10 μV/K or more up to 10¹⁸ per cm³ at 600 K and up to 10¹⁹ at 900 K, and the second set's often at heavier doping and lower temperature too. Those values, of which some even have their sign reversed, hang on the gap, and on giving electrons and holes the same relaxation time. r²SCAN usually makes a gap too narrow. HSE06 gives these bands a gap of 1.20 eV.", "The bands have a gap of 0.51 eV, against a gap of 0.53 eV without spin–orbit coupling.", "Within 0.3 eV of their top, the valence bands have maxima at Γ (one valley), at Γ (one valley, 0.14 eV lower), at a point near k = (0.53, 0, 0) (4 valleys, in one spin–orbit branch, 0.15 eV lower), at Γ (one valley, 0.17 eV lower) and further off at other points. Here k is in the reciprocal axes of the conventional cell. Valleys with a barrier of under 15 meV between them count as one. Where the coupling parts the spins, a valley that is named for a point may lie beside it.", "The highest power factor is sought among the dopings of 10¹⁷ to 10²¹ per cm³ that give the coefficient the carriers' own sign, and leave the Fermi level within 0.5 eV of the gap. At 300, 600 and 900 K it is still rising at one of those limits. At 300 K its coefficient is under 100 μV/K in size, so the carriers' own conduction of heat would leave a poor thermoelectric."]}, "run_times": {"this_property": ["r²SCAN+SOC single point with band energies, 4 runs (8 atoms, 5×5×5 k-mesh): from 12 s (bands at 19 k-points) to 32 s (bands at 110 k-points) on 16 vCPUs (AMD EPYC), summing to 89 s.", "BoltzTraP2, band interpolation and Boltzmann transport (8 atoms, 10 bands, 228 irreducible k-points): 11 s on 4 vCPUs (AMD EPYC).", "BoltzTraP2, band interpolation and search for valleys (8 atoms, 10 bands, 228 irreducible k-points): 11 s on 4 vCPUs (AMD EPYC).", "Together these used 25 vCPU-minutes."]}}